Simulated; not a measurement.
{"formula": "EuSe", "space_group": "Fm-3m", "property": "the elastic constants, and the bulk, shear and Young's moduli, in a hybrid", "method": {"name": "small strains in a hybrid, starting from the crystal as relaxed in B3LYP", "program": "dft", "run_in": "B3LYP", "as_run": ["The DFT code strained the relaxed crystal in B3LYP. Its stresses aren't corrected for its coarse k-mesh, since r²SCAN may not hold this insulator's state."], "in_general": "The crystal is strained slightly along each independent direction, in the hybrid that relaxed it and its own magnetic order. Each cell's atoms are relaxed on a coarse k-mesh, and r²SCAN's change of stress on a fine one corrects for that, except in a magnetic or correlated insulator, or where a strain nearly closes r²SCAN's gap. The moduli are Hill's means at 0 K. The DFT code relaxes the crystal and each strained cell's atoms, and gives the stresses. Our own scripts combine them and fit the constants."}, "caution": "Some of these results are doubtful; see the notes after them.", "values": {"bulk_modulus_in_GPa": 41, "shear_modulus_in_GPa": 29, "Young's_modulus_in_GPa": 71}, "structure": {"cell": {"a": 6.299}, "sites": [["Eu", "4a", 0, 0, 0], ["Se", "4b", 0.5, 0.5, 0.5]], "relaxed_in": "B3LYP", "starting_structure": "a measured one from the Crystallography Open Database"}, "notes_on_the_results": {"notes": ["The DFT code strained the relaxed crystal in B3LYP. Its stresses aren't corrected for its coarse k-mesh, since r²SCAN may not hold this insulator's state.", "Elastic constants in GPa (atoms relaxed under strains of about 1%): C₁₁ = 94.4, C₁₂ = 14.3, C₄₄ = 23.4.", "A polycrystal, by Hill's mean: bulk modulus 41.0 GPa, shear modulus 29.1 GPa, Young's modulus 70.6 GPa, Poisson's ratio 0.21."]}, "run_times": {"this_calculation": ["B3LYP relaxation in a fixed cell for the elastic constants, 3 runs (2 atoms, 9×9×9 k-mesh, spin-polarised, 1 step): 42 to 99 s each on 16 vCPUs (AMD EPYC), summing to 3.8 min."]}}